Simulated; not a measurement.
{"formula": "Am4Zr3O12", "space_group": "P-1", "property": "effective masses", "method": {"name": "r²SCAN without spin–orbit coupling or phonons, as the bare bands' conductivity masses, averaged over each edge's carriers at 300 K", "program": "The DFT code and BoltzTraP2 26.3.1"}, "notes": ["A carrier's mass is the harmonic mean over directions.", "The distance to the next band is the least at one k-point, among the states within 0.1 eV of the edge.", "The moments are held in their order, which a real crystal may have lost at 300 K. Another order, even of nearly the same energy, can halve or double a heavy mass.", "Values are capped at 50 mₑ. A heavier mass is only rough, and the interpolation's noise can make it far too light.", "In reality an actinide's 5f bands are much changed by spin–orbit coupling and by correlation, which are left out, so the figures for any edge that is made of them are only a rough guide.", "The remaining notes are on the crystal's structure and ground state.", "Nearly all the compounds of Am from which the hull is built are copies of like elements' compounds, so a missing competing phase is likelier than usual.", "A partly filled 5f shell has several states in r²SCAN, and a calculation can end in one that is up to 0.1 eV per atom above the lowest, with another gap and another ranking of the magnetic orders. In our tests against measurement, r²SCAN bound trivalent americium too weakly, by about 0.8 eV for each Am atom, and tetravalent by 0.4. So it can make americium divalent where it really isn't.", "The ground state's moments on americium are the spins alone, without the orbital moments that spin–orbit coupling brings. In trivalent americium, the usual kind, the orbital moment cancels the spin, so americium may really have no moment.", "r²SCAN puts the filled 5f levels of americium too high and the empty ones too low, so the real gap may be much wider than r²SCAN's, as it was by 1.5 to 2 eV in our tests of three dioxides.", "With spin–orbit coupling a gap in r²SCAN is usually too narrow, so it needn't be nearer the real one than the gap without.", "r²SCAN can choose the wrong magnetic order, or give one to a crystal that really has none."], "caution": "Some of these results are doubtful; see the notes after them.", "values": {"electron_mass_mₑ": 9.2, "electron_masses_by_direction_mₑ": {"at 3° from [01−1]": 4.4, "at 8° from [011]": 17, "at 8° from the normal to the bc plane": 24}, "electron_density_of_states_mass_mₑ": 6.8, "effective_density_of_conduction_states_at_300_K_per_cm3": 4.5e+20, "distance_to_the_next_conduction_band_of_its_spin_eV": 0.04, "hole_mass_mₑ": 24, "hole_masses_by_direction_mₑ": {"at 8° from [01−1]": 11, "at 22° from the normal to the bc plane": 32, "at 11° from [1−1−1]": "over 50"}, "hole_density_of_states_mass_mₑ": 16, "effective_density_of_valence_states_at_300_K_per_cm3": 1.7e+21, "distance_to_the_next_valence_band_of_its_spin_eV": 0.01}, "structure": {"cell": {"a": 6.458, "b": 6.509, "c": 6.681, "alpha": 99.35, "beta": 97.77, "gamma": 100.09}, "sites": [["Am", "2i", 0.2954, 0.1351, 0.6007], ["Am", "2i", 0.3879, 0.7017, 0.8679], ["Zr", "1a", 0, 0, 0], ["Zr", "2i", 0.1498, 0.5979, 0.3289], ["O", "2i", 0.0036, 0.6823, 0.8723], ["O", "2i", 0.0762, 0.8976, 0.293], ["O", "2i", 0.168, 0.4364, 0.5761], ["O", "2i", 0.3091, 0.0591, 0.9394], ["O", "2i", 0.3992, 0.8111, 0.5603], ["O", "2i", 0.4125, 0.5868, 0.1847]], "relaxed_in": "r²SCAN", "starting_structure": "a guess, made by putting other elements into another crystal's structure, with its cell estimated from like compounds, by learned potentials and a fit to DFT's volumes"}, "ground_state": {"method": "r²SCAN", "program": "dft", "energy_above_hull_meV_per_atom": 15, "magnetic_order": "antiferromagnetic"}, "notes_on_the_results": {"notes": ["Holes: 11.4 mₑ at 8° from [01−1], 31.5 at 22° from the normal to the bc plane and 270 at 11° from [1−1−1], with a harmonic mean of 24.4. Their density-of-states mass, with all bands and valleys, is 16.3 mₑ. At the edge's own wavevector, the next band of its spin lies 0.11 eV lower. Among the states within 0.1 eV of the edge, that vertical distance falls to about 0.01 eV.", "The gap of these bands, 0.51 eV, is well under HSE06's, 2.92, so their edges may be other states than the real ones, or have other shapes.", "The magnetic cell is twice as large as the crystal's primitive cell. That folds the bands, so the next band can be the same one, brought from another wavevector.", "The remaining notes are on the crystal's structure and ground state.", "The ground state's band edges weren't searched for again with spin–orbit coupling, so its gap with that may be too wide."], "on_the_method": {"known_error": "We have no test on magnets or on bands as narrow as its electrons' and holes', whose masses depend strongly on the functional, and whose real carriers often hop as small polarons."}}, "run_times": {"this_property": ["r²SCAN single point with band energies, 7 runs (38 atoms, 90 k-points, spin-polarised): from 99 s (bands at 1 k-point) to 9.6 min (bands at 160 k-points) on 16 vCPUs, summing to 40 min.", "BoltzTraP2, band interpolation and Boltzmann transport (38 atoms, 30 bands, 332 irreducible k-points): 9 s on 4 vCPUs (Intel Xeon).", "Together these used 11 vCPU-hours."]}}